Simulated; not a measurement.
{"formula": "Cs2PdBrCl3", "space_group": "Amm2", "property": "refractive index and optical absorption", "method": {"name": "r²SCAN+rVV10 by independent particles, moved to HSE06's gap, without excitons, local fields, phonons or spin–orbit coupling", "program": "dft", "known_error": "In our tests on 54 crystals with direct gaps over 1.2 eV, it missed the refractive index measured below the gap by 3% on average, while Abbe numbers were about a quarter too high, and absorption near the edge was often only half the measured."}, "notes": ["If this gap lies between the filled and the empty d levels of Pd, excitations within that shell can absorb light far below it.", "The onsets share the error of HSE06's gap. We have no test on such crystals, and in our tests on nine compounds of Pd, Pt or Ir without moments, none an oxide, fluoride or chloride, HSE06 missed the measured gap by 0.3 eV on average, either way.", "Coordinates of k are in the reciprocal axes of the conventional cell.", "The remaining notes are on the crystal's structure and ground state.", "In our tests on compounds of Rh, Ir, Pd, Pt or Au with oxygen or a halogen, the gap in r²SCAN+rVV10 was typically 30 to 50% narrower than HSE06's, which may itself be too wide."], "caution": "Some of these results are doubtful; see the notes after them.", "values": {"refractive_index_at_long_wavelengths": 1.71, "electronic_permittivity": 2.93, "refractive_index_at_589_nm": 1.75, "refractive_index_at_589_nm_by_polarisation": {"along a": 1.62, "along b": 1.79, "along c": 1.84}, "birefringence_at_long_wavelengths": 0.182, "birefringence_at_589_nm": 0.218, "abbe_number": 24, "onset_of_direct_absorption_at_1_per_μm_eV": 4.13, "onset_above_band_gap_eV": 1.04, "onset_of_direct_absorption_at_10_per_μm_eV": 4.57, "direct_absorption_at_589_nm_per_μm": 0, "efficiency_of_an_ideal_solar_cell_0.5_μm_thick_by_direct_absorption_percent": 0.3}, "structure": {"cell": {"a": 4.653, "b": 10.814, "c": 10.285}, "sites": [["Cs", "4d", 0, 0.2401, 0], ["Pd", "2b", 0.5, 0, 0.2523], ["Br", "2b", 0.5, 0, 0.4901], ["Cl", "2b", 0.5, 0, 0.0252], ["Cl", "4e", 0.5, 0.2145, 0.2516]], "relaxed_in": "r²SCAN+rVV10", "starting_structure": "a calculated one from the Open Quantum Materials Database"}, "ground_state": {"method": "r²SCAN+rVV10", "program": "dft", "energy_above_hull_meV_per_atom": 12, "magnetic_order": "none"}, "notes_on_the_results": {"notes": ["Every transition is moved up by 1.27 eV, which makes the least direct gap 3.09 eV, as in HSE06. That is also its band gap.", "The transition across r²SCAN+rVV10's least direct gap, at the zone-boundary point k = (0, 1, 0), is forbidden or nearly so: its Kane energy 2|p|²/m is under 0.01 eV. The first transition at that point whose mean Kane energy is 1 eV or more lies 1.65 eV higher.", "Direct absorption that is under 1 per μm, but can still matter in a thick piece, begins at the least direct gap of 3.09 eV.", "Some polarisation reaches 1 per μm at 3.81 eV, and at 6.04 eV all of them do, a spread of 2.23 eV. By axis, it is first reached at 6.04 eV along a, 3.81 eV along b and 4.12 eV along c. In between, the strongest absorption falls back to 0.53 per μm, at 4.39 eV.", "Up to 10 eV, the mean ε₂, smoothed by 0.1 eV, has peaks of 3.0 at 4.8 eV and 4.0 at 5.9 eV.", "Sunlight (AM1.5G) offers 1.4 mA/cm² above the band gap of 3.09 eV, of which a film 500 nm thick on a mirror, with no reflection at its front, absorbs 0.1. With only the radiative loss of a perfect absorber with that gap, a film's efficiency would be 0.3%.", "Spin–orbit coupling, which is left out, narrows the band gap by 0.09 eV, and may move the onsets by as much."]}, "run_times": {"this_property": ["HSE06 single point with band energies (7 atoms, 45 k-points, bands at 5 k-points): 9 s on 16 vCPUs (AMD EPYC).", "r²SCAN+rVV10 single point with independent-particle optics (7 atoms, 64 k-points, 82 bands, k·p interpolation between the k-points): 3.1 min on 4 vCPUs (Intel Xeon).", "r²SCAN+rVV10 single point with independent-particle optics (7 atoms, 64 k-points, 1 k-point for the optics, 21 empty bands): 51 s on 4 vCPUs (Intel Xeon).", "Together these used 18 vCPU-minutes."]}}